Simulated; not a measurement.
{"material": "amorphous Al₀.₉Ti₀.₁O₁.₁₃N₀.₂₈ on GaN", "family": "amorphous insulators on GaN and silicon carbide", "design": {"channel": "GaN", "host": "Al", "guest": "Ti", "share": 0.1, "nitrogen": 0.2}, "what": "one periodic stack of amorphous Al₀.₉Ti₀.₁O₁.₁₃N₀.₂₈ and GaN(0001), with two interfaces", "formula": "Al49Ga120Ti5H18N137O67", "method": "Quenched from the melt with the learned potential PET-MAD, and partly relaxed in r²SCAN with the channel's inner planes held. The barriers use this stack's line-up, HSE06 edges for the channel, and dielectric-dependent PBE0 edges for the vibrating glass. The channel is two mirrored halves, whose backs are capped with hydrogen and face each other across a gap.", "check_against_measurements": {"summary": "Barriers for holes were compared with 18 photoemission values from three groups, mostly of simple oxides on GaN. A change of insulator within one group's values was 0.63 eV off, against 1.03 eV for predicting no change, but among the metal oxides alone it was hardly better than predicting no change. Barriers for electrons failed the same check (1.6 eV off, no better than no change), and oxynitrides, the interface's own dipole and the other properties are unchecked.", "properties": {"barrier for holes": {"bar": "missed, with an error in a change of 0.63 eV, where 0.5 was allowed and predicting no change gives 1.03", "least_change_taken_as_resolved": "0.65 eV"}}, "failed": {"barrier for electrons": "an error in a change of 1.63 eV, against a bar of 0.50 and 1.60 for predicting no change"}}, "known_limit": "Against 12 measured cases on GaN and SiC, ten of this method's conduction edges were within about 0.8 eV, as often high as low. MgO's was about 3 eV too low, and that of an oxide of Al and Ti 1.5 eV too high. So a change in the barrier for electrons between insulators was no better than predicting none.", "caveats": ["By our own rule, a cell is partly crystallised if its cations' strongest Bragg peak is over half a perfect crystal's. Glassy ones have 0.15 to 0.4 of it, and some lie between.", "The hybrid's gaps of these glasses can miss those of real films by about 2 eV either way. Silica's is 9.9 eV against a measured 8.9 (Afanas'ev and Stesmans, 2000), and MgO's barriers on GaN are 2.3 eV for holes and 0.1 for electrons, against a measured 1.2 and 2.8 (Supardan and colleagues, 2019)."], "why_null": "On GaN, this method put the conduction edge about 3 eV too low for MgO, and 1.5 eV too high for an oxide of Al and Ti, so it gives no barrier for electrons for insulators like those.", "against_photoemission": "This very pair wasn't compared. In the check's Al₂O₃ on GaN, the insulator's conduction edge over the channel's valence edge is 0.13 eV above the median of 3 series of measurements (whose values span 0.8 eV), and the barrier for holes is within 0.1 eV of the median of 2 series of measurements (whose values span 0.8 eV). Nitrogen moves the valence edge, and this design may miss by another amount.", "quench_ps": 13.8, "partly_crystallised": false, "strongest_bragg_peak_of_the_cations": 0.246, "barriers_ev": {"electrons": null, "holes": 0.599}, "r2scan_gap_at_one_k_point_ev": 1.545, "largest_force_left_ev_angstrom": 0.168, "structure_from_learned_potential": {"lattice_angstrom": [[9.567, 5.524, 0.0], [-9.567, 5.524, 0.0], [0.0, 0.0, 45.684]], "sites_fractional": [["Ga", 0.0004, 0.502, 0.6123], ["Ga", 0.1669, 0.8323, 0.6121], ["Ga", 0.0029, 0.0017, 0.6131], ["Ga", 0.1709, 0.3412, 0.6127], ["Ga", 0.3385, 0.6755, 0.6143], ["Ga", 0.3329, 0.1673, 0.6148], ["Ga", 0.499, 0.4982, 0.6144], ["Ga", 0.6738, 0.827, 0.6123], ["Ga", 0.5092, 0.002, 0.6136], ["Ga", 0.6614, 0.3291, 0.6149], ["Ga", 0.8403, 0.6701, 0.6158], ["Ga", 0.835, 0.167, 0.6176], ["N", 0.1695, 0.6663, 0.599], ["N", 0.3387, 0.0017, 0.6015], ["N", 0.1688, 0.1714, 0.6004], ["N", 0.3373, 0.5071, 0.5997], ["N", 0.5079, 0.8359, 0.5996], ["N", 0.4978, 0.3315, 0.6], ["N", 0.67, 0.6604, 0.5995], ["N", 0.8353, 0.0018, 0.6009], ["N", 0.6714, 0.1689, 0.6002], ["N", 0.83, 0.4978, 0.601], ["N", 0.0024, 0.8353, 0.599], ["N", 0.9998, 0.3329, 0.6003], ["Ga", 0.1673, 0.6661, 0.5567], ["Ga", 0.3346, 0.0007, 0.5577], ["Ga", 0.1672, 0.1674, 0.5573], ["Ga", 0.3343, 0.5013, 0.5572], ["Ga", 0.5008, 0.8335, 0.557], ["Ga", 0.5, 0.3333, 0.5575], ["Ga", 0.6672, 0.6653, 0.5572], ["Ga", 0.8335, 0.0011, 0.5577], ["Ga", 0.6681, 0.1674, 0.5577], ["Ga", 0.8321, 0.4997, 0.5578], ["Ga", 0.9994, 0.8329, 0.5569], ["Ga", 0.9992, 0.3325, 0.5575], ["N", 0.0, 0.5, 0.5433], ["N", 0.1667, 0.8333, 0.5433], ["N", 0.0, 0.0, 0.5433], ["N", 0.1667, 0.3333, 0.5433], ["N", 0.3333, 0.6667, 0.5433], ["N", 0.3333, 0.1667, 0.5433], ["N", 0.5, 0.5, 0.5433], ["N", 0.6667, 0.8333, 0.5433], ["N", 0.5, 0.0, 0.5433], ["N", 0.6667, 0.3333, 0.5433], ["N", 0.8333, 0.6667, 0.5433], ["N", 0.8333, 0.1667, 0.5433], ["Ga", 0.0, 0.5, 0.5005], ["Ga", 0.1667, 0.8333, 0.5005], ["Ga", 0.0, 0.0, 0.5005], ["Ga", 0.1667, 0.3333, 0.5005], ["Ga", 0.3333, 0.6667, 0.5005], ["Ga", 0.3333, 0.1667, 0.5005], ["Ga", 0.5, 0.5, 0.5005], ["Ga", 0.6667, 0.8333, 0.5005], ["Ga", 0.5, 0.0, 0.5005], ["Ga", 0.6667, 0.3333, 0.5005], ["Ga", 0.8333, 0.6667, 0.5005], ["Ga", 0.8333, 0.1667, 0.5005], ["N", 0.1667, 0.6667, 0.4865], ["N", 0.3333, 1.0, 0.4865], ["N", 0.1667, 0.1667, 0.4865], ["N", 0.3333, 0.5, 0.4865], ["N", 0.5, 0.8333, 0.4865], ["N", 0.5, 0.3333, 0.4865], ["N", 0.6667, 0.6667, 0.4865], ["N", 0.8333, 1.0, 0.4865], ["N", 0.6667, 0.1667, 0.4865], ["N", 0.8333, 0.5, 0.4865], ["N", 0.0, 0.8333, 0.4865], ["N", 1.0, 0.3333, 0.4865], ["Ga", 0.1667, 0.6667, 0.4436], ["Ga", 0.3333, 1.0, 0.4436], ["Ga", 0.1667, 0.1667, 0.4436], ["Ga", 0.3333, 0.5, 0.4436], ["Ga", 0.5, 0.8333, 0.4436], ["Ga", 0.5, 0.3333, 0.4436], ["Ga", 0.6667, 0.6667, 0.4436], ["Ga", 0.8333, 1.0, 0.4436], ["Ga", 0.6667, 0.1667, 0.4436], ["Ga", 0.8333, 0.5, 0.4436], ["Ga", 0.0, 0.8333, 0.4436], ["Ga", 1.0, 0.3333, 0.4436], ["N", 0.0, 0.5, 0.4296], ["N", 0.1667, 0.8333, 0.4296], ["N", 0.0, 0.0, 0.4296], ["N", 0.1667, 0.3333, 0.4296], ["N", 0.3333, 0.6667, 0.4296], ["N", 0.3333, 0.1667, 0.4296], ["N", 0.5, 0.5, 0.4296], ["N", 0.6667, 0.8333, 0.4296], ["N", 0.5, 0.0, 0.4296], ["N", 0.6667, 0.3333, 0.4296], ["N", 0.8333, 0.6667, 0.4296], ["N", 0.8333, 0.1667, 0.4296], ["Ga", 0.0, 0.5, 0.3868], ["Ga", 0.1667, 0.8333, 0.3868], ["Ga", 0.0, 0.0, 0.3868], ["Ga", 0.1667, 0.3333, 0.3868], ["Ga", 0.3333, 0.6667, 0.3868], ["Ga", 0.3333, 0.1667, 0.3868], ["Ga", 0.5, 0.5, 0.3868], ["Ga", 0.6667, 0.8333, 0.3868], ["Ga", 0.5, 0.0, 0.3868], ["Ga", 0.6667, 0.3333, 0.3868], ["Ga", 0.8333, 0.6667, 0.3868], ["Ga", 0.8333, 0.1667, 0.3868], ["N", 0.1667, 0.6667, 0.3728], ["N", 0.3333, 1.0, 0.3728], ["N", 0.1667, 0.1667, 0.3728], ["N", 0.3333, 0.5, 0.3728], ["N", 0.5, 0.8333, 0.3728], ["N", 0.5, 0.3333, 0.3728], ["N", 0.6667, 0.6667, 0.3728], ["N", 0.8333, 1.0, 0.3728], ["N", 0.6667, 0.1667, 0.3728], ["N", 0.8333, 0.5, 0.3728], ["N", 0.0, 0.8333, 0.3728], ["N", 1.0, 0.3333, 0.3728], ["H", 0.3333, 1.0, 0.3504], ["H", 0.1667, 0.1667, 0.3504], ["H", 0.3333, 0.5, 0.3504], ["H", 0.5, 0.8333, 0.3504], ["H", 0.6667, 0.6667, 0.3504], ["H", 0.6667, 0.1667, 0.3504], ["H", 0.8333, 0.5, 0.3504], ["H", 0.0, 0.8333, 0.3504], ["H", 1.0, 0.3333, 0.3504], ["Ga", 0.0011, 0.4988, 0.0009], ["Ga", 0.1725, 0.8323, 0.9988], ["Ga", 0.0026, 0.002, 0.001], ["Ga", 0.1723, 0.3359, 0.9996], ["Ga", 0.3386, 0.6649, 0.9996], ["Ga", 0.3323, 0.1666, 0.0021], ["Ga", 0.5055, 0.505, 0.0002], ["Ga", 0.6702, 0.8356, 0.0024], ["Ga", 0.5018, 0.9979, 0.995], ["Ga", 0.661, 0.3306, 0.0021], ["Ga", 0.8392, 0.6663, 0.9999], ["Ga", 0.8381, 0.1692, 0.0029], ["N", 0.1686, 0.6643, 0.0138], ["N", 0.3365, 0.9991, 0.0131], ["N", 0.1667, 0.1678, 0.0147], ["N", 0.3379, 0.4998, 0.0144], ["N", 0.5005, 0.8358, 0.0139], ["N", 0.4973, 0.3351, 0.0154], ["N", 0.6746, 0.6686, 0.0148], ["N", 0.8381, 0.0025, 0.0157], ["N", 0.6655, 0.1642, 0.013], ["N", 0.8335, 0.4965, 0.0142], ["N", 0.005, 0.8342, 0.0126], ["N", 0.0063, 0.3368, 0.0145], ["Ga", 0.1674, 0.6666, 0.0566], ["Ga", 0.3343, 0.9993, 0.0562], ["Ga", 0.1667, 0.1672, 0.0572], ["Ga", 0.3341, 0.5002, 0.0569], ["Ga", 0.4995, 0.8343, 0.0564], ["Ga", 0.4993, 0.3341, 0.0576], ["Ga", 0.6677, 0.6666, 0.0572], ["Ga", 0.8341, 1.0, 0.0578], ["Ga", 0.6651, 0.165, 0.0565], ["Ga", 0.8335, 0.4996, 0.0571], ["Ga", 0.001, 0.8334, 0.0564], ["Ga", 0.0016, 0.3343, 0.0573], ["N", 0.0, 0.5, 0.0709], ["N", 0.1667, 0.8333, 0.0709], ["N", 0.0, 0.0, 0.0709], ["N", 0.1667, 0.3333, 0.0709], ["N", 0.3333, 0.6667, 0.0709], ["N", 0.3333, 0.1667, 0.0709], ["N", 0.5, 0.5, 0.0709], ["N", 0.6667, 0.8333, 0.0709], ["N", 0.5, 0.0, 0.0709], ["N", 0.6667, 0.3333, 0.0709], ["N", 0.8333, 0.6667, 0.0709], ["N", 0.8333, 0.1667, 0.0709], ["Ga", 0.0, 0.5, 0.1137], ["Ga", 0.1667, 0.8333, 0.1137], ["Ga", 0.0, 0.0, 0.1137], ["Ga", 0.1667, 0.3333, 0.1137], ["Ga", 0.3333, 0.6667, 0.1137], ["Ga", 0.3333, 0.1667, 0.1137], ["Ga", 0.5, 0.5, 0.1137], ["Ga", 0.6667, 0.8333, 0.1137], ["Ga", 0.5, 0.0, 0.1137], ["Ga", 0.6667, 0.3333, 0.1137], ["Ga", 0.8333, 0.6667, 0.1137], ["Ga", 0.8333, 0.1667, 0.1137], ["N", 0.1667, 0.6667, 0.1277], ["N", 0.3333, 1.0, 0.1277], ["N", 0.1667, 0.1667, 0.1277], ["N", 0.3333, 0.5, 0.1277], ["N", 0.5, 0.8333, 0.1277], ["N", 0.5, 0.3333, 0.1277], ["N", 0.6667, 0.6667, 0.1277], ["N", 0.8333, 1.0, 0.1277], ["N", 0.6667, 0.1667, 0.1277], ["N", 0.8333, 0.5, 0.1277], ["N", 0.0, 0.8333, 0.1277], ["N", 1.0, 0.3333, 0.1277], ["Ga", 0.1667, 0.6667, 0.1706], ["Ga", 0.3333, 1.0, 0.1706], ["Ga", 0.1667, 0.1667, 0.1706], ["Ga", 0.3333, 0.5, 0.1706], ["Ga", 0.5, 0.8333, 0.1706], ["Ga", 0.5, 0.3333, 0.1706], ["Ga", 0.6667, 0.6667, 0.1706], ["Ga", 0.8333, 1.0, 0.1706], ["Ga", 0.6667, 0.1667, 0.1706], ["Ga", 0.8333, 0.5, 0.1706], ["Ga", 0.0, 0.8333, 0.1706], ["Ga", 1.0, 0.3333, 0.1706], ["N", 0.0, 0.5, 0.1846], ["N", 0.1667, 0.8333, 0.1846], ["N", 0.0, 0.0, 0.1846], ["N", 0.1667, 0.3333, 0.1846], ["N", 0.3333, 0.6667, 0.1846], ["N", 0.3333, 0.1667, 0.1846], ["N", 0.5, 0.5, 0.1846], ["N", 0.6667, 0.8333, 0.1846], ["N", 0.5, 0.0, 0.1846], ["N", 0.6667, 0.3333, 0.1846], ["N", 0.8333, 0.6667, 0.1846], ["N", 0.8333, 0.1667, 0.1846], ["Ga", 0.0, 0.5, 0.2274], ["Ga", 0.1667, 0.8333, 0.2274], ["Ga", 0.0, 0.0, 0.2274], ["Ga", 0.1667, 0.3333, 0.2274], ["Ga", 0.3333, 0.6667, 0.2274], ["Ga", 0.3333, 0.1667, 0.2274], ["Ga", 0.5, 0.5, 0.2274], ["Ga", 0.6667, 0.8333, 0.2274], ["Ga", 0.5, 0.0, 0.2274], ["Ga", 0.6667, 0.3333, 0.2274], ["Ga", 0.8333, 0.6667, 0.2274], ["Ga", 0.8333, 0.1667, 0.2274], ["N", 0.1667, 0.6667, 0.2414], ["N", 0.3333, 1.0, 0.2414], ["N", 0.1667, 0.1667, 0.2414], ["N", 0.3333, 0.5, 0.2414], ["N", 0.5, 0.8333, 0.2414], ["N", 0.5, 0.3333, 0.2414], ["N", 0.6667, 0.6667, 0.2414], ["N", 0.8333, 1.0, 0.2414], ["N", 0.6667, 0.1667, 0.2414], ["N", 0.8333, 0.5, 0.2414], ["N", 0.0, 0.8333, 0.2414], ["N", 1.0, 0.3333, 0.2414], ["H", 0.3333, 1.0, 0.2637], ["H", 0.1667, 0.1667, 0.2637], ["H", 0.3333, 0.5, 0.2637], ["H", 0.5, 0.8333, 0.2637], ["H", 0.6667, 0.6667, 0.2637], ["H", 0.6667, 0.1667, 0.2637], ["H", 0.8333, 0.5, 0.2637], ["H", 0.0, 0.8333, 0.2637], ["H", 1.0, 0.3333, 0.2637], ["Al", 0.6778, 0.5052, 0.9469], ["Al", 0.1629, 0.0713, 0.6771], ["O", 0.0079, 0.0336, 0.96], ["Al", 0.4761, 0.173, 0.9447], ["Al", 0.3426, 0.5259, 0.6671], ["O", 0.7674, 0.6182, 0.8601], ["O", 0.1527, 0.1558, 0.9083], ["O", 0.0177, 0.3642, 0.9118], ["O", 0.7533, 0.7086, 0.7056], ["Al", 0.1484, 0.485, 0.8157], ["N", 0.3474, 0.6559, 0.9582], ["Ti", 0.9112, 0.0372, 0.7687], ["O", 0.0691, 0.753, 0.85], ["N", 0.6886, 0.859, 0.9621], ["O", 0.5508, 0.0375, 0.8827], ["Al", 0.179, 0.8544, 0.7213], ["Al", 0.8629, 0.5027, 0.7843], ["O", 0.4622, 0.4746, 0.8814], ["Al", 0.2658, 0.1248, 0.8245], ["Al", 0.4697, 0.1219, 0.8651], ["Al", 0.0068, 0.3579, 0.6669], ["O", 0.8624, 0.0168, 0.8098], ["O", 0.8857, 0.4466, 0.8684], ["O", 0.8447, 0.3764, 0.7536], ["O", 0.4892, 0.8295, 0.9142], ["O", 0.8523, 0.6295, 0.9591], ["O", 0.8541, 0.9615, 0.6996], ["N", 0.7198, 0.3913, 0.8099], ["O", 0.0869, 0.099, 0.7619], ["Al", 0.136, 0.0704, 0.8762], ["Al", 0.721, 0.1922, 0.7445], ["O", 0.5688, 0.698, 0.7495], ["O", 0.1418, 0.5205, 0.7457], ["Al", 0.9813, 0.4656, 0.7265], ["Al", 0.9432, 0.1434, 0.7081], ["Ti", 0.5439, 0.2447, 0.7975], ["N", 0.8293, 0.1046, 0.7432], ["Al", 0.4793, 0.315, 0.6759], ["Al", 0.8796, 0.3056, 0.9373], ["O", 0.5761, 0.3089, 0.8619], ["Al", 0.9366, 0.7542, 0.8719], ["O", 0.2646, 0.0202, 0.7429], ["O", 0.1708, 0.7966, 0.9585], ["O", 0.6724, 0.792, 0.6532], ["Al", 0.2443, 0.8859, 0.8376], ["O", 0.3173, 0.1714, 0.6559], ["O", 0.9991, 0.5054, 0.6535], ["N", 0.0213, 0.3408, 0.7063], ["Al", 0.7222, 0.8355, 0.725], ["N", 0.4823, 0.4854, 0.6564], ["O", 0.831, 0.8504, 0.7571], ["Al", 0.4436, 0.0914, 0.725], ["N", 0.3704, 0.7045, 0.6569], ["O", 0.3655, 0.2745, 0.8007], ["O", 0.0507, 0.5503, 0.7964], ["O", 0.5537, 0.5522, 0.9601], ["Al", 0.2078, 0.6611, 0.7714], ["O", 0.896, 0.5435, 0.7072], ["O", 0.669, 0.7315, 0.9095], ["Al", 0.669, 0.1677, 0.671], ["O", 0.0984, 0.3074, 0.8044], ["Ti", 0.5582, 0.7199, 0.9397], ["N", 0.1921, 0.6557, 0.9147], ["Al", 0.2329, 0.1655, 0.7356], ["Al", 0.9957, 0.6452, 0.6735], ["Al", 0.6647, 0.6074, 0.6713], ["O", 0.9167, 0.6963, 0.7945], ["O", 0.7771, 0.0242, 0.9136], ["O", 0.6029, 0.2725, 0.6545], ["Al", 0.1918, 0.4143, 0.7262], ["O", 0.6582, 0.8797, 0.8587], ["Al", 0.0189, 0.6669, 0.9388], ["N", 0.2778, 0.0433, 0.8611], ["O", 0.2708, 0.3419, 0.7491], ["N", 0.319, 0.555, 0.7957], ["O", 0.6306, 0.1655, 0.7091], ["O", 0.9952, 0.4862, 0.9574], ["O", 0.1245, 0.4846, 0.8544], ["O", 0.1574, 0.8024, 0.6515], ["Al", 0.8269, 0.0019, 0.878], ["O", 0.354, 0.93, 0.7022], ["O", 0.9906, 0.7071, 0.9038], ["Al", 0.454, 0.9649, 0.7911], ["Al", 0.5546, 0.8411, 0.6669], ["Al", 0.4918, 0.8587, 0.8746], ["Al", 0.9659, 0.3462, 0.8734], ["Al", 0.2766, 0.3697, 0.7879], ["O", 0.5716, 0.8313, 0.705], ["N", 0.5442, 0.1221, 0.7638], ["O", 0.3193, 0.1673, 0.9613], ["O", 0.622, 0.4552, 0.6954], ["O", 0.1126, 0.747, 0.7535], ["N", 0.8421, 0.1978, 0.6588], ["Al", 0.503, 0.3488, 0.8923], ["Al", 0.4399, 0.7013, 0.7268], ["O", 0.1755, 0.3889, 0.6533], ["O", 0.946, 0.9242, 0.8749], ["N", 0.9063, 0.1721, 0.8608], ["N", 0.3151, 0.7835, 0.8598], ["O", 0.3389, 0.5439, 0.7062], ["Al", 0.6178, 0.0461, 0.9194], ["Al", 0.0963, 0.8172, 0.7869], ["O", 0.2683, 0.8208, 0.799], ["O", 0.1436, 0.1598, 0.8427], ["O", 0.4396, 0.1896, 0.9088], ["O", 0.0757, 0.9011, 0.6973], ["Al", 0.8438, 0.0139, 0.948], ["Al", 0.4886, 0.7055, 0.7841], ["Al", 0.637, 0.5986, 0.8857], ["O", 0.1555, 0.961, 0.8091], ["O", 0.3942, 0.2155, 0.7098], ["Al", 0.9063, 0.8547, 0.6788], ["O", 0.1834, 0.3364, 0.9587], ["O", 0.6143, 0.3351, 0.9628], ["O", 0.8664, 0.176, 0.9628], ["Al", 0.6898, 0.8819, 0.8204], ["O", 0.0158, 0.9983, 0.6533], ["O", 0.1436, 0.6921, 0.699], ["Al", 0.0005, 0.1688, 0.8296], ["Al", 0.7501, 0.5498, 0.7207], ["Al", 0.3377, 0.8072, 0.9394], ["O", 0.1282, 0.1677, 0.7043], ["Al", 0.7671, 0.6974, 0.7796], ["Al", 0.7467, 0.4398, 0.8492], ["Ti", 0.1766, 0.5122, 0.9368], ["O", 0.7373, 0.549, 0.7586], ["O", 0.7118, 0.2285, 0.925], ["O", 0.6528, 0.7207, 0.8039], ["O", 0.5537, 0.9948, 0.6547], ["Al", 0.1739, 0.1778, 0.9448], ["Ti", 0.1401, 0.6534, 0.8732], ["N", 0.4629, 0.0869, 0.8219], ["N", 0.477, 0.0034, 0.9525], ["Al", 0.281, 0.7941, 0.6746], ["N", 0.853, 0.6818, 0.6575], ["O", 0.6597, 0.4789, 0.9101], ["O", 0.5518, 0.8809, 0.8007], ["O", 0.3808, 0.7631, 0.7555]]}, "structure_after_r2scan": {"lattice_angstrom": [[9.567, 5.524, 0.0], [-9.567, 5.524, 0.0], [0.0, 0.0, 45.684]], "sites_fractional": [["Ga", 0.999, 0.5013, 0.6127], ["Ga", 0.1648, 0.8315, 0.6123], ["Ga", 0.001, 0.0009, 0.6134], ["Ga", 0.1684, 0.34, 0.613], ["Ga", 0.3362, 0.6748, 0.6145], ["Ga", 0.3309, 0.1665, 0.6151], ["Ga", 0.4965, 0.4977, 0.6145], ["Ga", 0.6719, 0.8267, 0.6126], ["Ga", 0.5071, 0.0008, 0.6136], ["Ga", 0.6591, 0.3278, 0.6149], ["Ga", 0.8385, 0.6695, 0.6159], ["Ga", 0.8323, 0.1674, 0.6171], ["N", 0.1676, 0.6657, 0.599], ["N", 0.3369, 0.001, 0.6015], ["N", 0.1671, 0.1707, 0.6005], ["N", 0.3348, 0.5062, 0.5998], ["N", 0.506, 0.8349, 0.5996], ["N", 0.4958, 0.3311, 0.6002], ["N", 0.6681, 0.6602, 0.5996], ["N", 0.8336, 0.0011, 0.6009], ["N", 0.668, 0.1678, 0.5999], ["N", 0.8285, 0.4969, 0.6011], ["N", 0.0008, 0.835, 0.5991], ["N", 0.9987, 0.333, 0.6001], ["Ga", 0.1672, 0.6661, 0.5569], ["Ga", 0.3344, 0.0007, 0.5579], ["Ga", 0.1669, 0.1674, 0.5575], ["Ga", 0.334, 0.5013, 0.5574], ["Ga", 0.5007, 0.8334, 0.5572], ["Ga", 0.4997, 0.3333, 0.5576], ["Ga", 0.6671, 0.6652, 0.5574], ["Ga", 0.8334, 0.001, 0.5579], ["Ga", 0.6676, 0.1673, 0.5576], ["Ga", 0.8319, 0.4997, 0.558], ["Ga", 0.9993, 0.833, 0.557], ["Ga", 0.9993, 0.3328, 0.5576], ["N", 0.0, 0.5, 0.5433], ["N", 0.1667, 0.8333, 0.5433], ["N", 0.0, 0.0, 0.5433], ["N", 0.1667, 0.3333, 0.5433], ["N", 0.3333, 0.6667, 0.5433], ["N", 0.3333, 0.1667, 0.5433], ["N", 0.5, 0.5, 0.5433], ["N", 0.6667, 0.8333, 0.5433], ["N", 0.5, 0.0, 0.5433], ["N", 0.6667, 0.3333, 0.5433], ["N", 0.8333, 0.6667, 0.5433], ["N", 0.8333, 0.1667, 0.5433], ["Ga", 0.0, 0.5, 0.5005], ["Ga", 0.1667, 0.8333, 0.5005], ["Ga", 0.0, 0.0, 0.5005], ["Ga", 0.1667, 0.3333, 0.5005], ["Ga", 0.3333, 0.6667, 0.5005], ["Ga", 0.3333, 0.1667, 0.5005], ["Ga", 0.5, 0.5, 0.5005], ["Ga", 0.6667, 0.8333, 0.5005], ["Ga", 0.5, 0.0, 0.5005], ["Ga", 0.6667, 0.3333, 0.5005], ["Ga", 0.8333, 0.6667, 0.5005], ["Ga", 0.8333, 0.1667, 0.5005], ["N", 0.1667, 0.6667, 0.4865], ["N", 0.3333, 1.0, 0.4865], ["N", 0.1667, 0.1667, 0.4865], ["N", 0.3333, 0.5, 0.4865], ["N", 0.5, 0.8333, 0.4865], ["N", 0.5, 0.3333, 0.4865], ["N", 0.6667, 0.6667, 0.4865], ["N", 0.8333, 1.0, 0.4865], ["N", 0.6667, 0.1667, 0.4865], ["N", 0.8333, 0.5, 0.4865], ["N", 0.0, 0.8333, 0.4865], ["N", 1.0, 0.3333, 0.4865], ["Ga", 0.1667, 0.6667, 0.4436], ["Ga", 0.3333, 1.0, 0.4436], ["Ga", 0.1667, 0.1667, 0.4436], ["Ga", 0.3333, 0.5, 0.4436], ["Ga", 0.5, 0.8333, 0.4436], ["Ga", 0.5, 0.3333, 0.4436], ["Ga", 0.6667, 0.6667, 0.4436], ["Ga", 0.8333, 1.0, 0.4436], ["Ga", 0.6667, 0.1667, 0.4436], ["Ga", 0.8333, 0.5, 0.4436], ["Ga", 0.0, 0.8333, 0.4436], ["Ga", 1.0, 0.3333, 0.4436], ["N", 0.0, 0.5, 0.4296], ["N", 0.1667, 0.8333, 0.4296], ["N", 0.0, 0.0, 0.4296], ["N", 0.1667, 0.3333, 0.4296], ["N", 0.3333, 0.6667, 0.4296], ["N", 0.3333, 0.1667, 0.4296], ["N", 0.5, 0.5, 0.4296], ["N", 0.6667, 0.8333, 0.4296], ["N", 0.5, 0.0, 0.4296], ["N", 0.6667, 0.3333, 0.4296], ["N", 0.8333, 0.6667, 0.4296], ["N", 0.8333, 0.1667, 0.4296], ["Ga", 0.0, 0.5, 0.3868], ["Ga", 0.1667, 0.8333, 0.3868], ["Ga", 0.0, 0.0, 0.3868], ["Ga", 0.1667, 0.3333, 0.3868], ["Ga", 0.3333, 0.6667, 0.3868], ["Ga", 0.3333, 0.1667, 0.3868], ["Ga", 0.5, 0.5, 0.3868], ["Ga", 0.6667, 0.8333, 0.3868], ["Ga", 0.5, 0.0, 0.3868], ["Ga", 0.6667, 0.3333, 0.3868], ["Ga", 0.8333, 0.6667, 0.3868], ["Ga", 0.8333, 0.1667, 0.3868], ["N", 0.1667, 0.6667, 0.3728], ["N", 0.3333, 1.0, 0.3728], ["N", 0.1667, 0.1667, 0.3728], ["N", 0.3333, 0.5, 0.3728], ["N", 0.5, 0.8333, 0.3728], ["N", 0.5, 0.3333, 0.3728], ["N", 0.6667, 0.6667, 0.3728], ["N", 0.8333, 1.0, 0.3728], ["N", 0.6667, 0.1667, 0.3728], ["N", 0.8333, 0.5, 0.3728], ["N", 0.0, 0.8333, 0.3728], ["N", 1.0, 0.3333, 0.3728], ["H", 0.3333, 1.0, 0.3504], ["H", 0.1667, 0.1667, 0.3504], ["H", 0.3333, 0.5, 0.3504], ["H", 0.5, 0.8333, 0.3504], ["H", 0.6667, 0.6667, 0.3504], ["H", 0.6667, 0.1667, 0.3504], ["H", 0.8333, 0.5, 0.3504], ["H", 0.0, 0.8333, 0.3504], ["H", 1.0, 0.3333, 0.3504], ["Ga", 0.9987, 0.4987, 0.0007], ["Ga", 0.1696, 0.8321, 0.9985], ["Ga", 0.0003, 0.002, 0.0007], ["Ga", 0.1703, 0.3358, 0.9994], ["Ga", 0.3355, 0.6639, 0.9992], ["Ga", 0.3304, 0.1671, 0.0015], ["Ga", 0.5029, 0.505, 0.0002], ["Ga", 0.667, 0.8351, 0.0022], ["Ga", 0.4981, 0.9973, 0.9947], ["Ga", 0.659, 0.3311, 0.0017], ["Ga", 0.8362, 0.6659, 0.9997], ["Ga", 0.836, 0.1689, 0.0026], ["N", 0.1661, 0.6644, 0.0137], ["N", 0.3338, 0.9993, 0.0129], ["N", 0.1648, 0.1677, 0.0146], ["N", 0.3357, 0.4995, 0.0143], ["N", 0.4976, 0.8353, 0.0139], ["N", 0.4954, 0.3353, 0.0153], ["N", 0.6724, 0.6685, 0.0148], ["N", 0.8359, 0.0024, 0.0156], ["N", 0.6636, 0.1645, 0.0127], ["N", 0.8314, 0.4966, 0.0141], ["N", 0.0023, 0.8339, 0.0124], ["N", 0.0043, 0.3368, 0.0143], ["Ga", 0.1672, 0.6666, 0.0564], ["Ga", 0.334, 0.9993, 0.0559], ["Ga", 0.1666, 0.1673, 0.057], ["Ga", 0.3338, 0.5001, 0.0567], ["Ga", 0.499, 0.8343, 0.0563], ["Ga", 0.4989, 0.334, 0.0574], ["Ga", 0.6675, 0.6667, 0.0571], ["Ga", 0.8338, 1.0, 0.0576], ["Ga", 0.6647, 0.165, 0.0562], ["Ga", 0.8333, 0.4996, 0.057], ["Ga", 0.0007, 0.8334, 0.0563], ["Ga", 0.0015, 0.3344, 0.057], ["N", 0.0, 0.5, 0.0709], ["N", 0.1667, 0.8333, 0.0709], ["N", 0.0, 0.0, 0.0709], ["N", 0.1667, 0.3333, 0.0709], ["N", 0.3333, 0.6667, 0.0709], ["N", 0.3333, 0.1667, 0.0709], ["N", 0.5, 0.5, 0.0709], ["N", 0.6667, 0.8333, 0.0709], ["N", 0.5, 0.0, 0.0709], ["N", 0.6667, 0.3333, 0.0709], ["N", 0.8333, 0.6667, 0.0709], ["N", 0.8333, 0.1667, 0.0709], ["Ga", 0.0, 0.5, 0.1137], ["Ga", 0.1667, 0.8333, 0.1137], ["Ga", 0.0, 0.0, 0.1137], ["Ga", 0.1667, 0.3333, 0.1137], ["Ga", 0.3333, 0.6667, 0.1137], ["Ga", 0.3333, 0.1667, 0.1137], ["Ga", 0.5, 0.5, 0.1137], ["Ga", 0.6667, 0.8333, 0.1137], ["Ga", 0.5, 0.0, 0.1137], ["Ga", 0.6667, 0.3333, 0.1137], ["Ga", 0.8333, 0.6667, 0.1137], ["Ga", 0.8333, 0.1667, 0.1137], ["N", 0.1667, 0.6667, 0.1277], ["N", 0.3333, 1.0, 0.1277], ["N", 0.1667, 0.1667, 0.1277], ["N", 0.3333, 0.5, 0.1277], ["N", 0.5, 0.8333, 0.1277], ["N", 0.5, 0.3333, 0.1277], ["N", 0.6667, 0.6667, 0.1277], ["N", 0.8333, 1.0, 0.1277], ["N", 0.6667, 0.1667, 0.1277], ["N", 0.8333, 0.5, 0.1277], ["N", 0.0, 0.8333, 0.1277], ["N", 1.0, 0.3333, 0.1277], ["Ga", 0.1667, 0.6667, 0.1706], ["Ga", 0.3333, 1.0, 0.1706], ["Ga", 0.1667, 0.1667, 0.1706], ["Ga", 0.3333, 0.5, 0.1706], ["Ga", 0.5, 0.8333, 0.1706], ["Ga", 0.5, 0.3333, 0.1706], ["Ga", 0.6667, 0.6667, 0.1706], ["Ga", 0.8333, 1.0, 0.1706], ["Ga", 0.6667, 0.1667, 0.1706], ["Ga", 0.8333, 0.5, 0.1706], ["Ga", 0.0, 0.8333, 0.1706], ["Ga", 1.0, 0.3333, 0.1706], ["N", 0.0, 0.5, 0.1846], ["N", 0.1667, 0.8333, 0.1846], ["N", 0.0, 0.0, 0.1846], ["N", 0.1667, 0.3333, 0.1846], ["N", 0.3333, 0.6667, 0.1846], ["N", 0.3333, 0.1667, 0.1846], ["N", 0.5, 0.5, 0.1846], ["N", 0.6667, 0.8333, 0.1846], ["N", 0.5, 0.0, 0.1846], ["N", 0.6667, 0.3333, 0.1846], ["N", 0.8333, 0.6667, 0.1846], ["N", 0.8333, 0.1667, 0.1846], ["Ga", 0.0, 0.5, 0.2274], ["Ga", 0.1667, 0.8333, 0.2274], ["Ga", 0.0, 0.0, 0.2274], ["Ga", 0.1667, 0.3333, 0.2274], ["Ga", 0.3333, 0.6667, 0.2274], ["Ga", 0.3333, 0.1667, 0.2274], ["Ga", 0.5, 0.5, 0.2274], ["Ga", 0.6667, 0.8333, 0.2274], ["Ga", 0.5, 0.0, 0.2274], ["Ga", 0.6667, 0.3333, 0.2274], ["Ga", 0.8333, 0.6667, 0.2274], ["Ga", 0.8333, 0.1667, 0.2274], ["N", 0.1667, 0.6667, 0.2414], ["N", 0.3333, 1.0, 0.2414], ["N", 0.1667, 0.1667, 0.2414], ["N", 0.3333, 0.5, 0.2414], ["N", 0.5, 0.8333, 0.2414], ["N", 0.5, 0.3333, 0.2414], ["N", 0.6667, 0.6667, 0.2414], ["N", 0.8333, 1.0, 0.2414], ["N", 0.6667, 0.1667, 0.2414], ["N", 0.8333, 0.5, 0.2414], ["N", 0.0, 0.8333, 0.2414], ["N", 1.0, 0.3333, 0.2414], ["H", 0.3333, 1.0, 0.2637], ["H", 0.1667, 0.1667, 0.2637], ["H", 0.3333, 0.5, 0.2637], ["H", 0.5, 0.8333, 0.2637], ["H", 0.6667, 0.6667, 0.2637], ["H", 0.6667, 0.1667, 0.2637], ["H", 0.8333, 0.5, 0.2637], ["H", 0.0, 0.8333, 0.2637], ["H", 1.0, 0.3333, 0.2637], ["Al", 0.6709, 0.5042, 0.9464], ["Al", 0.1582, 0.0698, 0.6776], ["O", 0.0042, 0.032, 0.9597], ["Al", 0.4752, 0.1731, 0.9439], ["Al", 0.3373, 0.5249, 0.6677], ["O", 0.7589, 0.6151, 0.86], ["O", 0.1472, 0.1548, 0.9081], ["O", 0.0089, 0.3611, 0.9119], ["O", 0.747, 0.7066, 0.7057], ["Al", 0.1392, 0.4815, 0.8159], ["N", 0.3401, 0.6539, 0.958], ["Ti", 0.9022, 0.0324, 0.7693], ["O", 0.0623, 0.7486, 0.8499], ["N", 0.6835, 0.859, 0.9619], ["O", 0.5427, 0.0349, 0.8826], ["Al", 0.1724, 0.8532, 0.722], ["Al", 0.8522, 0.497, 0.7847], ["O", 0.4524, 0.474, 0.8801], ["Al", 0.2543, 0.1195, 0.8245], ["Al", 0.4594, 0.1189, 0.8656], ["Al", 0.001, 0.3556, 0.6674], ["O", 0.8537, 0.0126, 0.8102], ["O", 0.8693, 0.4372, 0.8688], ["O", 0.8347, 0.3722, 0.7538], ["O", 0.4824, 0.8284, 0.9141], ["O", 0.8456, 0.6279, 0.9588], ["O", 0.8477, 0.9596, 0.7], ["N", 0.7087, 0.384, 0.8099], ["O", 0.077, 0.0959, 0.7613], ["Al", 0.1268, 0.0666, 0.8761], ["Al", 0.7117, 0.1875, 0.7448], ["O", 0.5599, 0.6952, 0.75], ["O", 0.1332, 0.5188, 0.7457], ["Al", 0.9714, 0.46, 0.727], ["Al", 0.9388, 0.14, 0.7095], ["Ti", 0.5331, 0.2367, 0.798], ["N", 0.8194, 0.0988, 0.7437], ["Al", 0.4741, 0.3138, 0.6761], ["Al", 0.8707, 0.3011, 0.9373], ["O", 0.5622, 0.3059, 0.8612], ["Al", 0.929, 0.7501, 0.8718], ["O", 0.2587, 0.0202, 0.7428], ["O", 0.1636, 0.7939, 0.9583], ["O", 0.6675, 0.7913, 0.6533], ["Al", 0.2389, 0.8848, 0.8374], ["O", 0.3119, 0.1709, 0.656], ["O", 0.9974, 0.5059, 0.6538], ["N", 0.0128, 0.336, 0.7068], ["Al", 0.715, 0.8325, 0.7254], ["N", 0.4772, 0.485, 0.6564], ["O", 0.8223, 0.8455, 0.7574], ["Al", 0.4364, 0.0901, 0.7252], ["N", 0.3652, 0.7034, 0.657], ["O", 0.3545, 0.2683, 0.8007], ["O", 0.0411, 0.5463, 0.7964], ["O", 0.5487, 0.5522, 0.9602], ["Al", 0.1989, 0.6577, 0.7716], ["O", 0.889, 0.5402, 0.7074], ["O", 0.6585, 0.7276, 0.9094], ["Al", 0.6637, 0.1666, 0.6711], ["O", 0.0887, 0.304, 0.8045], ["Ti", 0.5515, 0.7188, 0.9399], ["N", 0.1852, 0.652, 0.9147], ["Al", 0.2268, 0.165, 0.736], ["Al", 0.99, 0.6433, 0.6741], ["Al", 0.6595, 0.6063, 0.6716], ["O", 0.9043, 0.6887, 0.7951], ["O", 0.7701, 0.0206, 0.9135], ["O", 0.597, 0.2709, 0.6544], ["Al", 0.1844, 0.4128, 0.7268], ["O", 0.6502, 0.8763, 0.8588], ["Al", 0.0113, 0.6651, 0.9387], ["N", 0.2678, 0.039, 0.8612], ["O", 0.2634, 0.3403, 0.7495], ["N", 0.3098, 0.5515, 0.7962], ["O", 0.6243, 0.1637, 0.7092], ["O", 0.9884, 0.4837, 0.9574], ["O", 0.1138, 0.4824, 0.8545], ["O", 0.1527, 0.8005, 0.6514], ["Al", 0.8195, 0.9991, 0.8778], ["O", 0.3479, 0.929, 0.7024], ["O", 0.983, 0.7055, 0.904], ["Al", 0.4426, 0.957, 0.7905], ["Al", 0.5497, 0.8399, 0.6673], ["Al", 0.4854, 0.8571, 0.8744], ["Al", 0.9551, 0.3432, 0.8734], ["Al", 0.2681, 0.3668, 0.7884], ["O", 0.5648, 0.8277, 0.7052], ["N", 0.535, 0.1168, 0.7641], ["O", 0.317, 0.1677, 0.9608], ["O", 0.6163, 0.4536, 0.6955], ["O", 0.1034, 0.7453, 0.754], ["N", 0.8361, 0.2002, 0.6578], ["Al", 0.4895, 0.3465, 0.8916], ["Al", 0.4326, 0.7006, 0.7274], ["O", 0.1708, 0.3883, 0.6534], ["O", 0.9374, 0.9202, 0.875], ["N", 0.8966, 0.1694, 0.8609], ["N", 0.3092, 0.781, 0.8595], ["O", 0.3315, 0.5431, 0.7067], ["Al", 0.6092, 0.0397, 0.9194], ["Al", 0.0842, 0.8078, 0.7882], ["O", 0.2583, 0.8149, 0.7994], ["O", 0.1326, 0.1545, 0.8426], ["O", 0.4337, 0.1883, 0.9083], ["O", 0.0696, 0.8993, 0.6976], ["Al", 0.8399, 0.012, 0.9475], ["Al", 0.4797, 0.7006, 0.7848], ["Al", 0.6273, 0.5967, 0.8851], ["O", 0.1462, 0.9559, 0.8089], ["O", 0.388, 0.2147, 0.7096], ["Al", 0.9005, 0.8534, 0.6793], ["O", 0.1796, 0.3346, 0.9585], ["O", 0.611, 0.3354, 0.9626], ["O", 0.8626, 0.1738, 0.9625], ["Al", 0.6814, 0.8784, 0.8205], ["O", 0.0117, 0.996, 0.6535], ["O", 0.1376, 0.6924, 0.6994], ["Al", 0.991, 0.1662, 0.8298], ["Al", 0.7433, 0.5472, 0.7209], ["Al", 0.3306, 0.8047, 0.9393], ["O", 0.1224, 0.1659, 0.7044], ["Al", 0.7567, 0.692, 0.7799], ["Al", 0.7342, 0.4342, 0.8492], ["Ti", 0.167, 0.5076, 0.9363], ["O", 0.7273, 0.545, 0.7586], ["O", 0.7017, 0.2221, 0.9256], ["O", 0.6435, 0.7162, 0.8044], ["O", 0.5503, 0.9936, 0.6545], ["Al", 0.1704, 0.1762, 0.9445], ["Ti", 0.1369, 0.6536, 0.8728], ["N", 0.4515, 0.0791, 0.8218], ["N", 0.4703, 0.0004, 0.9523], ["Al", 0.2749, 0.7928, 0.6751], ["N", 0.8483, 0.6806, 0.6576], ["O", 0.6464, 0.4758, 0.9098], ["O", 0.5432, 0.8767, 0.8008], ["O", 0.3722, 0.7623, 0.756]]}, "definitions": "The barrier for holes is the channel's valence edge less the insulator's, and that for electrons is the insulator's conduction edge less the channel's. By our own rule, the glass's valence edge passes over one filled level for every 20 anions, which in oxides usually puts it 0.2 to 0.7 eV under the highest, and with nitrogen can put it further. Its conduction edge passes over up to as many empty levels that are spread over fewer than ten atoms.", "run_times": ["r²SCAN and HSE06 on the channel's crystal (4 atoms): 11 s on 16 vCPUs (Intel Xeon).", "melt, quench and vibrations of the glass with PET-MAD, 6 runs (123 atoms): 1,137 to 3,068 s each on 4 vCPUs (AMD EPYC, Intel Xeon).", "r²SCAN relaxation of the glass in the DFT code, 6 runs (123 atoms): 226 to 616 s each on 16 vCPUs (Intel Xeon).", "levels of the glass in the DFT code, once with HSE06 and twice with dielectric-dependent PBE0, 6 runs (123 atoms): 211 to 908 s each on 16 vCPUs (Intel Xeon).", "melt and quench of the insulator on the channel with PET-MAD, 10 runs (306 atoms): 1,052 to 1,676 s each on 16 vCPUs (AMD EPYC, Intel Xeon).", "r²SCAN relaxation of the stack in the DFT code, 10 runs (396 atoms): 310 to 916 s each on 16 vCPUs (AMD EPYC, Intel Xeon)."]}